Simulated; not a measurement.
{"formula": "Fr3PaSe4", "space_group": "Cmmm", "property": "spin–orbit splittings at the band edges", "method": {"name": "r²SCAN with spin–orbit coupling", "program": "dft", "known_error": "In our tests on 11 semiconductors with no atom heavier than tellurium, r²SCAN's split-off energies were typically 5% under the measured ones (in Carrier and Wei, arXiv:cond-mat/0403409), while its gaps are usually too narrow, and its spin splittings have had only one test against measurement (Sakano et al., arXiv:1205.3005)."}, "notes": ["The bands, and so the gap, were made self-consistent with spin–orbit coupling, with no atom moved.", "The crystal has an inversion, which with time reversal keeps every level twofold, so no band's spins are split.", "Coordinates of k are in the reciprocal axes of the conventional cell.", "The remaining notes are on the crystal's structure and ground state.", "Nearly all the compounds of Fr from which the hull is built are copies of like elements' compounds, so a missing competing phase is likelier than usual.", "Few compounds of Pa have been made, so a missing competing phase is likelier than usual.", "The gap in r²SCAN+rVV10 is typically 20 to 30% too narrow, by our tests.", "With spin–orbit coupling a gap in r²SCAN+rVV10 is usually too narrow, so it needn't be nearer the real one than the gap without."], "values": {"r²SCAN_gap_without_the_coupling_eV": 1.3, "r²SCAN_gap_with_the_coupling_eV": 1.05, "valence_top_at": "zone-boundary point k = (0, 0, 0.5)", "conduction_bottom_at": "zone-boundary point k = (0.5, 0.5, 0.5)", "valence_spin_splitting_meV": 0, "valence_spin_splitting_coefficient_α_eV_Å": 0, "conduction_spin_splitting_meV": 0, "conduction_spin_splitting_coefficient_α_eV_Å": 0}, "structure": {"cell": {"a": 10.163, "b": 14.333, "c": 4.441}, "sites": [["Fr", "2a", 0, 0, 0], ["Fr", "4f", 0.25, 0.25, 0.5], ["Pa", "2b", 0.5, 0, 0], ["Se", "4h", 0.3143, 0, 0.5], ["Se", "4i", 0, 0.3143, 0]], "relaxed_in": "r²SCAN+rVV10", "starting_structure": "a guess, made by putting other elements into another crystal's structure, with its cell estimated from like compounds, by learned potentials and a fit to DFT's volumes"}, "ground_state": {"method": "r²SCAN+rVV10", "program": "dft", "energy_above_hull_meV_per_atom": 0, "magnetic_order": "none"}, "notes_on_the_results": {"notes": ["Without the coupling, the conduction edge at the zone-boundary point k = (0.5, 0.5, 0.5) has three levels within 216 meV. With it, the second pair of levels there lies 415 meV higher than the first, and the third 669 meV higher. The closest fit to one threefold level has a split-off energy of 516 meV. That doesn't count as a value, since they may be unrelated f levels of Pa.", "Without the coupling, the valence edge isn't a threefold level that lies clear of the other bands, so it gets no split-off energy."]}, "run_times": {"this_property": ["r²SCAN single point, 2 runs (8 atoms): 22 s (32 k-points) and 58 s (120 k-points) on 4 vCPUs (Intel Xeon).", "r²SCAN single point with band energies, 3 runs (8 atoms, 32 k-points): from 29 s (bands at 8 k-points) to 47 s (bands at 59 k-points) on 4 vCPUs (Intel Xeon), summing to 1.9 min.", "r²SCAN+SOC single point with band energies (8 atoms, 32 k-points, with a search for the band edges over many further k-points): 7.3 min on 16 vCPUs (Intel Xeon).", "Together these used 2.2 vCPU-hours."]}}